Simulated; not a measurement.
{"film": "amorphous In–Ga–Zn oxide (In:Ga:Zn = 2:3:1)", "defect": "an oxygen vacancy", "method": "Plane-wave PAW DFT in VASP 6.6.1, with the potentials In_d, Ga_d_GW, Zn, O and H, at 450 eV, in a periodic amorphous cell of about 72 metal atoms, made self-consistent at the one k-point (¼, ¼, ¼). Each run begins with a rough one in PBEsol, which in a charged cell gives a BRMIX warning, as it starts from neutral atoms. Every run is a single point at a structure that r²SCAN relaxed in our DFT code, in a cell that a learned potential had quenched. A defect's structure is a minimum from a search about one site. It needn't be the lowest there, nor its charge the stable one. The cell has one defect for about 100 O, and a uniform background cancels any charge. Its O are matched to the perfect film's by the least movement, which also names any vacant site, and a distance from the defect is from the nearest of that site and its H. The O K edge is the absorption of X-rays by one O's 1s electron, in the dipole approximation, as the mean of three polarisations. The cell is made self-consistent, without spin, with a whole 1s electron or half of one taken from that O and from the cell, in the meta-GGA r²SCAN or LAK. With that density held, the empty levels are found at four special k-points. A line's energy is its level, plus the cost in total energy of the whole hole in the same functional, plus one constant for each method, which puts crystalline ZnO's highest peak at 537.6 eV, the median of seven published spectra, which span 1.1 eV. Lines are Gaussians, 1 eV wide at half height, and there are no vibrations or excitations of a second electron. Everything is for 528 to 548 eV. The edge is where the cross-section first reaches 0.25 Mb, the mean energy is weighted by it, and a peak is a maximum that stands out by 3% of the highest. An initial-state shift is the depth of r²SCAN's 1s level with no hole, less the mean in the perfect cell. For that, the levels of the half of the atoms that lie furthest from the defect are aligned with the perfect cell's. The O is the hydroxyl's, or at a vacancy the one within 4 Å whose level the vacancy changes most, up or down. It's compared with the O at the same site of the perfect film. A film's spectrum would be the mean over all its O. The initial-state shifts aren't corrected for the charged defect's periodic images or background. In, Ga and Zn count as bonded to O within 2.65, 2.35 and 2.5 Å, and to H within 2.45, 2.2 and 2.25, and H to O within 1.3.", "film's_making": "The film is modelled by 8 cubic, periodic and stoichiometric cells of 174 atoms, with no surface and no hydrogen of their own. A learned potential cooled each from a melt, at 10 K/ps from 1,900 to 700 K, at no pressure. r²SCAN relaxed the cells to zero pressure, though a cube keeps a shear stress of about 1 GPa, and aged them: it put a vacancy (neutral, and +2) or a proton at each O, or a hydride beside each metal atom, relaxed, undid that and relaxed again, and kept any form that was over 0.04 eV lower with no O–O or metal–metal bond. A wider search can still find lower ones. A sputtered or ALD film isn't made so, and its structure may differ.", "known_errors": "At three sites in r²SCAN with a whole hole, a 3×3×3 mesh in place of the four k-points changed the cross-section by 1% on average, and moved the edge and peaks by at most 0.1 eV, though a faint peak can come or go. No larger cell was tried, and no second code has repeated a spectrum.", "lab_check": "Six measured peaks of crystalline β-Ga₂O₃, In₂O₃ and Mg(OH)₂ were compared with our nearest ones. On the scale that we had fixed beforehand, from the highest peaks of ZnO and MgO, r²SCAN's with a whole hole were 1.0 eV off on average, or 30% of the peaks' spacing, which misses our bar of 15%. That matched different peaks of MgO, so after seeing the spectra we set the scale here on ZnO alone. On it the miss is 0.5 eV (15%) with a whole hole in either functional, which is no fresh test. Half a hole does as well on the oxides, but gives no separate first peak in the hydroxide. The heights weren't checked, and we found no measured spectrum of a film like these or of a defect.", "series": "O K edges: oxygen vacancies in amorphous In–Ga–Zn oxide (In:Ga:Zn = 2:3:1)", "cell": {"name": "cell 4, site 97", "atoms_with_no_defect": "In24 Ga36 Zn12 O102", "side_Å": 13.04, "film's_density_g/cm³": 5.81}, "charge": "+2", "metals_about_the_vacant_site_in_the_perfect_film": "In3Ga", "atoms_within_4_Å_of_the_defect_or_described_below,_by_their_numbers_in_this_cell,_xyz_in_Å": "the vacant site: 0.00 0.00 0.00; O 112: 0.81 -0.60 -1.80; O 154: -0.83 0.58 1.96; O 77: -2.09 0.64 -0.75; In 1: 1.50 -1.84 -0.28; In 8: -0.20 1.40 -1.93; O 80: 1.92 -0.81 1.39; In 22: -2.10 -1.37 -0.39; Ga 43: 1.00 0.51 2.30; Ga 39: -1.77 1.70 0.77; O 165: -0.41 2.56 -0.03; O 119: -0.41 -2.71 0.08; O 120: 1.79 2.06 1.82; O 115: 1.82 2.18 -1.84; O 132: -2.76 -1.37 1.57; Ga 45: -2.13 -0.34 2.95; O 156: -1.75 0.25 -3.33; O 169: -2.05 -2.71 -2.03; Ga 55: 1.51 -1.38 -3.40", "about_this_form": ["The film doesn't go back once this defect is undone, so its changes include a lasting rearrangement."], "O": "atom 77", "is": "the most changed O within 4 Å", "neighbours_(and_how_many_O_each_metal_has)": "Ga at 1.88 Å (4 O), In at 2.05 Å (5 O), In at 2.36 Å (7 O), In at 2.44 Å (6 O)", "from_the_defect_Å": 2.31, "in_the_perfect_film": "Ga at 1.86 Å (4 O), In at 2.12 Å (6 O), In at 2.30 Å (6 O), Zn at 2.39 Å (5 O)", "moved_from_there_Å": 0.96, "initial-state_shift_in_r²SCAN_eV": 0.41, "of_which_the_change_from_the_perfect_film_eV": 0.89, "absorption_in_the_perfect_film": {"cross-section_in_Mb_at_every_0.5_eV_from_528_eV": {"r²SCAN, whole hole": "0.00 0.00 0.00 0.00 0.01 0.02 0.06 0.13 0.26 0.52 0.85 0.92 0.83 0.75 0.79 0.87 0.82 0.77 0.74 0.84 0.95 0.84 0.71 0.62 0.54 0.51 0.51 0.43 0.34 0.30 0.31 0.34 0.35 0.35 0.34 0.30 0.27 0.29 0.30 0.30 0.31", "r²SCAN, half a hole": "0.00 0.00 0.00 0.01 0.03 0.06 0.10 0.16 0.30 0.55 0.70 0.74 0.76 0.81 0.89 0.91 0.91 0.86 0.91 1.10 1.11 1.01 0.94 0.83 0.74 0.77 0.72 0.55 0.44 0.39 0.40 0.42 0.43 0.42 0.37 0.33 0.33 0.34 0.33 0.33 0.35", "LAK, whole hole": "0.00 0.00 0.00 0.00 0.01 0.03 0.06 0.13 0.26 0.53 0.81 0.86 0.79 0.75 0.82 0.88 0.79 0.73 0.70 0.80 0.91 0.81 0.67 0.60 0.54 0.50 0.49 0.42 0.34 0.30 0.31 0.34 0.34 0.34 0.33 0.29 0.27 0.29 0.30 0.29 0.31"}, "peaks_in_eV_(and_Mb)": {"r²SCAN, whole hole": "533.4 (0.93), 535.5 (0.87), 538.0 (0.95), 543.8 (0.35)", "r²SCAN, half a hole": "535.4 (0.91), 537.7 (1.13), 540.6 (0.78)", "LAK, whole hole": "533.3 (0.87), 535.4 (0.88), 538.0 (0.91), 543.8 (0.35)"}, "edge_eV": {"r²SCAN, whole hole": 531.98, "r²SCAN, half a hole": 531.86, "LAK, whole hole": 531.98}, "mean_energy_eV": {"r²SCAN, whole hole": 538.31, "r²SCAN, half a hole": 538.58, "LAK, whole hole": 538.32}}, "absorption_with_the_defect": {"cross-section_in_Mb_at_every_0.5_eV_from_528_eV": {"r²SCAN, whole hole": "0.00 0.00 0.00 0.00 0.00 0.02 0.08 0.17 0.31 0.55 0.90 1.18 1.11 0.78 0.55 0.56 0.75 0.88 0.76 0.58 0.57 0.67 0.70 0.67 0.59 0.54 0.49 0.43 0.40 0.36 0.35 0.39 0.39 0.34 0.33 0.33 0.31 0.31 0.35 0.36 0.36", "r²SCAN, half a hole": "0.00 0.00 0.00 0.00 0.01 0.04 0.09 0.18 0.32 0.54 0.94 1.23 1.09 0.79 0.62 0.71 0.91 0.97 0.83 0.71 0.75 0.82 0.86 0.84 0.79 0.72 0.64 0.58 0.49 0.44 0.46 0.47 0.43 0.42 0.41 0.36 0.34 0.36 0.39 0.39 0.40", "LAK, whole hole": "0.00 0.00 0.00 0.00 0.00 0.03 0.10 0.18 0.32 0.56 0.91 1.16 1.05 0.74 0.56 0.59 0.76 0.83 0.68 0.53 0.53 0.62 0.66 0.64 0.58 0.52 0.48 0.42 0.39 0.36 0.34 0.38 0.39 0.36 0.34 0.33 0.30 0.32 0.35 0.37 0.36"}, "peaks_in_eV_(and_Mb)": {"r²SCAN, whole hole": "533.6 (1.20), 536.5 (0.88), 538.9 (0.70), 543.7 (0.40)", "r²SCAN, half a hole": "533.6 (1.24), 536.4 (0.98), 539.1 (0.86), 543.3 (0.48)", "LAK, whole hole": "533.6 (1.17), 536.4 (0.83), 539.0 (0.66), 543.8 (0.39)"}, "edge_eV": {"r²SCAN, whole hole": 531.85, "r²SCAN, half a hole": 531.76, "LAK, whole hole": 531.8}, "mean_energy_eV": {"r²SCAN, whole hole": 538.39, "r²SCAN, half a hole": 538.58, "LAK, whole hole": 538.39}}, "change_from_the_perfect_film_eV": {"edge": {"r²SCAN, whole hole": -0.13, "r²SCAN, half a hole": -0.11, "LAK, whole hole": -0.18}, "mean energy": {"r²SCAN, whole hole": 0.09, "r²SCAN, half a hole": 0.0, "LAK, whole hole": 0.07}}, "run_times": ["r²SCAN ground state, with core levels and field gradients, in VASP, 2 runs (173 to 174 atoms): 665 to 691 s each on 16 vCPUs (Intel Xeon).", "r²SCAN single point with a core hole, and its absorption at that density, in VASP, 2 runs (173 to 174 atoms): 1,421 to 2,390 s each on 16 vCPUs (AMD EPYC).", "r²SCAN single point with half a core hole, and its absorption at that density, in VASP, 2 runs (173 to 174 atoms): 2,352 to 3,139 s each on 16 vCPUs (AMD EPYC).", "LAK single point with a core hole, and its absorption at that density, in VASP, 2 runs (173 to 174 atoms): 2,129 to 3,745 s each on 16 vCPUs (AMD EPYC).", "LAK ground state, with core levels and field gradients, in VASP, 2 runs (173 to 174 atoms): 785 to 921 s each on 16 vCPUs (AMD EPYC)."]}